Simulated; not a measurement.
{"formula": "Ca2Fe2Co3C4", "space_group": "Fmmm", "property": "magnetocrystalline anisotropy and orbital moments", "method": {"name": "r²SCAN with spin–orbit coupling, in the projected form, by second variation, summed by tetrahedra, without the spins' canting", "program": "dft", "known_error": "On 20 ferromagnetic metals in our tests, given their measured structures and orders, it had the measured easy direction for 16 and the anisotropy constant within a factor of two for 10, but another order can reverse its sign. r²SCAN has no unique form for spins that can tilt. On 60 random magnets with small cells, in the DFT code but with smearing, older PAW data and coarser k-meshes, the spin–orbit part in its multicollinear form, which we trust less, differed from the projected form's by a median of 21%, and had the other sign for 6."}, "notes": ["The anisotropy is for 0 K, and includes the dipolar energy. We haven't tested the orbital moments against measurements.", "An element's sites are numbered as they come in the structure.", "The remaining notes are on the crystal's structure and ground state.", "r²SCAN puts the magnetic metals Cr, Fe and Co too low in energy beside many of their compounds, so one that has been made can seem unstable, most of all where that element is among its competing phases.", "r²SCAN can give a metal moments that are too large, or that the real one lacks, and can choose the wrong order."], "values": {"anisotropy_constant_MJ_per_m3": 0.023, "anisotropy_energy_meV_per_magnetic_atom": 0.0057, "easy_axis": "c", "hard_axis": "a", "direction_is_clear_of_the_k_point_error": true, "spin_magnetisation_T": 0.08, "orbital_moments_μB": {"spins along c": {"Fe": 0.006, "Co1": 0.033, "Co2": 0.018}, "spins along b": {"Fe": 0.005, "Co1": 0.021, "Co2": 0.005}}}, "structure": {"cell": {"a": 4.913, "b": 9.464, "c": 9.987}, "sites": [["Ca", "8i", 0, 0, 0.35], ["Fe", "8f", 0.25, 0.25, 0.25], ["Co", "4a", 0, 0, 0], ["Co", "8e", 0.25, 0.25, 0], ["C", "16m", 0, 0.1605, 0.1321]], "relaxed_in": "r²SCAN", "starting_structure": "a calculated one, made by putting other elements into a structure from the Materials Project or the Crystallography Open Database and relaxing it with the learned potential PET-OMat"}, "ground_state": {"method": "r²SCAN", "program": "dft", "energy_above_hull_meV_per_atom": 214, "magnetic_order": "ferrimagnetic"}, "notes_on_the_results": {"notes": ["Spin–orbit coupling is added to the collinear state by second variation. In r²SCAN the spin moments within atomic spheres are Fe −0.33, Co1 0.73, Co2 0.47 μB. The magnetic atoms are taken to be those of Co1 and Co2.", "The easiest direction is c. Spins along b cost 0.0057 meV per magnetic atom more, and along a, the hardest, 0.0304. The barrier between the first two is K = 0.0235 MJ/m³, to within about 0.0084 from the k-points and how they are summed.", "In meV per magnetic atom, the energy along b less that along c is made of +0.0074 from spin–orbit coupling in second variation with smearing, +0.0030 from removing the smearing and −0.0048 from the dipolar fields between the atoms (without a sample's shape). Half the change in each element's spin–orbit energy is Ca −0.0005, Fe −0.0084, Co +0.0148, C +0.0008. That splits what two elements cause together equally between them, and would add up to the first part if second order were exact.", "Orbital moments are means over a site's atoms, projected on orthogonalised (Löwdin) atomic orbitals, in second variation, and positive where parallel to the atom's spin.", "The anisotropy field 2|K|/M would be 0.78 T and the hardness 2.28, but no field, magnetic hardness or energy product is given as a value where μ₀M is under 0.2 T.", "The dipolar part is summed over the spin density of the run without spin–orbit coupling. It leaves out each atom's field on itself, taking an atom to be all the points that lie nearest to it. With touching spheres as the atoms, it would be −0.0046 meV per magnetic atom, in place of −0.0048.", "In its projected form, r²SCAN sees the spin density only along the direction that is being tested, so a tilt of the spins away from that direction has no exchange field. Symmetry lets the spins cant when they lie along some of these directions. The projected form leaves out the energy of that canting, which can exceed the whole anisotropy, and reverse its sign.", "The finest k-mesh has 2,880 points. The directions' energies are summed on it by tetrahedra, which have no smearing but converge more slowly with the k-mesh. The density, the spin and orbital moments and the elements' shares have a Gaussian smearing of 0.1 eV. The PAW data and the cutoff, of 561 eV, are the defaults of the DFT code."]}, "run_times": {"this_property": ["r²SCAN single point (11 atoms, 360 k-points, spin-polarised): 19 s on 4 vCPUs (Intel Xeon).", "NumPy and SciPy, dipolar sum over the spin density: 3 s on 4 vCPUs (Intel Xeon).", "r²SCAN single point with force-theorem magnetic anisotropy, continued from the converged state (11 atoms, 360 k-points, 2,880-point k-mesh for the non-self-consistent bands, spin-polarised): 3.7 min on 4 vCPUs (Intel Xeon).", "Together these used 16 vCPU-minutes."]}}